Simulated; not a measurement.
{"formula": "GdMo2SbO9", "space_group": "C2/c", "property": "refractive index and optical absorption", "method": {"name": "r²SCAN by independent particles, moved to HSE06's gap, without excitons, local fields, phonons or spin–orbit coupling", "program": "dft", "known_error": "We have no test on magnets, and in our tests on 54 other crystals with direct gaps over 1.2 eV, it missed the refractive index measured below the gap by 3% on average."}, "notes": ["In a magnet one shift for all transitions is crude, and those within an ion's own shell, which colour many such crystals, are missing. If p, d or f levels of Sb form a band edge, spin–orbit coupling mixes them, which can brighten a weak or forbidden transition, though not one that parity forbids, and can shrink the spread between polarisations. r²SCAN misplaces the f levels of Gd, so the transitions from or to them are unreliable.", "The onsets share the error of HSE06's gap. In our tests on 35 oxides of early transition metals to which it gave over 4 eV, HSE06's gap was always wider than the measured one, mostly an edge of absorption, by 1.0 eV on average.", "Coordinates of k are in the reciprocal axes of the conventional cell.", "The remaining notes are on the crystal's structure and ground state.", "In a wide-gap oxide of Ti, V, Nb, Ta, Mo or W, the gap in r²SCAN is typically 0 to 15% below the measured edge of absorption, by our tests.", "r²SCAN can choose the wrong magnetic order, or give one to a crystal that really has none."], "caution": "The crystal's structure or ground state is in some doubt; see the notes after the results.", "structure": {"cell": {"a": 12.985, "b": 14.243, "c": 10.792, "beta": 123.8}, "sites": [["Gd", "4e", 0, 0.1252, 0.25], ["Gd", "4e", 0, 0.6725, 0.25], ["Mo", "8f", 0.1537, 0.1063, 0.0272], ["Mo", "8f", 0.2468, 0.1877, 0.6964], ["Sb", "8f", 0.1348, 0.4835, 0.5353], ["O", "8f", 0.0183, 0.4422, 0.6005], ["O", "8f", 0.0798, 0.0156, 0.8999], ["O", "8f", 0.0838, 0.213, 0.9367], ["O", "8f", 0.1197, 0.2625, 0.2757], ["O", "8f", 0.1371, 0.0876, 0.1771], ["O", "8f", 0.1404, 0.1638, 0.5075], ["O", "8f", 0.18, 0.2677, 0.7559], ["O", "8f", 0.1886, 0.4083, 0.9248], ["O", "8f", 0.2105, 0.4221, 0.1998]], "relaxed_in": "r²SCAN", "starting_structure": "a calculated one from the Materials Project"}, "values": {"refractive_index_at_long_wavelengths": 2.04, "electronic_permittivity": 4.16, "refractive_index_at_589_nm": 2.1, "refractive_index_at_589_nm_by_polarisation": {"at 60° from c": 2.09, "along b": 2.09, "at 26° from a": 2.12}, "birefringence_at_long_wavelengths": 0.032, "birefringence_at_589_nm": 0.037, "abbe_number": 24, "onset_of_direct_absorption_at_1_per_μm_eV": 4.35, "onset_above_band_gap_eV": 0.12, "onset_of_direct_absorption_at_10_per_μm_eV": 4.56, "direct_absorption_at_589_nm_per_μm": 0, "efficiency_of_an_ideal_solar_cell_0.5_μm_thick_by_direct_absorption_percent": 0.0}, "ground_state": {"method": "r²SCAN", "program": "dft", "energy_above_hull_meV_per_atom": 0, "magnetic_order": "ferromagnetic", "kind_of_order_is_decided_in_this_method": false}, "notes_on_the_results": {"notes": ["Every transition is moved up by 0.78 eV, which makes the least direct gap 4.26 eV, as in HSE06. The band gap in HSE06 is 4.23 eV, and without phonons nothing is absorbed between the two.", "The transition across r²SCAN's least direct gap, at a point near k = (0.42, 0, 0.11), is forbidden or nearly so: its Kane energy 2|p|²/m is under 0.01 eV. The first transition at that point whose mean Kane energy is 1 eV or more lies 0.81 eV higher.", "Some polarisation reaches 1 per μm at 4.33 eV, and at 4.45 eV all of them do, a spread of 0.12 eV. The first polarisation lies along b and the last nearly perpendicular to the ab plane, 90° apart.", "Up to 11 eV, the mean ε₂, smoothed by 0.1 eV, has peaks of 6.0 at 5.8 eV and 5.0 at 8.1 eV.", "The remaining notes are on the crystal's structure and ground state.", "The magnetic order is undecided, since the lowest states are too close to rank with confidence."]}, "run_times": {"this_property": ["HSE06 single point with band energies (52 atoms, 8 k-points, bands at 4 k-points, spin-polarised): 88 s on 32 vCPUs (AMD EPYC).", "r²SCAN single point with independent-particle optics (52 atoms, 48 k-points, 501 bands, k·p interpolation between the k-points, spin-polarised): 4.4 min on 16 vCPUs (AMD EPYC).", "r²SCAN single point with independent-particle optics (52 atoms, 48 k-points, 1 k-point for the optics, 173 empty bands, spin-polarised): 4.7 min on 16 vCPUs (AMD EPYC).", "Together these used 3.2 vCPU-hours."]}}